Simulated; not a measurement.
{"formula": "YbMo6S8", "space_group": "R-3", "property": "magnetic moments under pressure", "method": {"name": "r²SCAN, from cells of slightly less and more volume with the shape and atoms relaxed, at 0 K", "program": "dft", "known_error": "In our tests of r²SCAN on three strongly magnetic metals, the net moment's fall with pressure was within 12% of the measured one in two of them, but three times too small in YFe₂, and in 29 crystals whose d ln m/d ln V was 1 or more, another meta-GGA found no magnetic order in half, and typically differed by a factor of two in the rest."}, "notes": ["The values leave out spin–orbit coupling.", "The remaining notes are on the crystal's structure and ground state.", "r²SCAN binds trivalent Yb too weakly, by about 0.6 eV for each Yb atom beyond its usual error, and divalent YbCl₂ by 0.4, in our tests against measurement. It also puts Yb's filled 4f levels too high, which narrows the gap of a compound of divalent Yb or closes it.", "r²SCAN can give a metal moments that are too large, or that the real one lacks, and can choose the wrong order."], "caution": "The crystal's structure or ground state is in some doubt; see the notes after the results.", "values": {"log_moment_slope_with_log_volume": null, "hydrostatic_bulk_modulus_GPa": 75.1}, "structure": {"cell": {"a": 9.172, "c": 11.337}, "sites": [["Yb", "3a", 0, 0, 0], ["Mo", "18f", 0.0173, 0.1746, 0.4022], ["S", "6c", 0, 0, 0.2387], ["S", "18f", 0.0014, 0.378, 0.251]], "relaxed_in": "r²SCAN", "starting_structure": "a measured one from the Crystallography Open Database"}, "ground_state": {"method": "r²SCAN", "program": "dft", "energy_above_hull_meV_per_atom": 0, "magnetic_order": "ferromagnetic", "kind_of_order_is_decided_in_this_method": false}, "notes_on_the_results": {"notes": ["With 2% less and more volume (steps of 0.02 in ln V), and the shape and atoms relaxed, in the same magnetic order, the pressure changes by +1.59 and −1.42 GPa, which is a bulk modulus of 75.1 GPa. Each 1% of volume changes a by 0.43% and c by 0.13%.", "The moments are too weak for a slope, at 0.040 μB per atom. From the squeezed cell to the stretched one, the integral of the spin density's size is 0.040, 0.040 and 0.040 μB per atom.", "The remaining notes are on the crystal's structure and ground state.", "The magnetic order is undecided, since the lowest states are too close to rank with confidence.", "The ground state's Fermi level lies about 0.3 eV below a gap of about 1.2 eV, with 2 holes between them for every 15 atoms.", "With an open 4f shell on Yb, the crystal may really have a gap: in our tests r²SCAN left none in NaYbS₂, to which HSE06 gave 2.2 eV."]}, "run_times": {"this_property": ["r²SCAN relaxation in a fixed cell, 5 runs (15 atoms, 432 k-points, spin-polarised): from 88 s (1 step) to 4.8 min (5 steps) on 16 vCPUs (AMD EPYC), summing to 16 min."]}}